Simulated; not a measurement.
{"formula": "AgCuCdSiTe4", "space_group": "I-4", "property": "self-trapping of a carrier as a small polaron", "of": {"carrier": "hole"}, "method": {"name": "r²SCAN+rVV10 supercell at one k-point, searched from several distortions in PBEsol, with the carrier's self-interaction avoided by taking its energy from an orbital of the distorted, neutral cell and its forces from a run with a twentieth of it", "program": "VASP 6.6.1, with our DFT code for the permittivities", "known_error": "In 34 cases in oxides and halides, of which only three were free holes, it agreed with measurement on whether a carrier traps itself."}, "notes": ["A starting distortion around a single atom was calculated for Te and Cu, and for no other element.", "Only a few of the crystal's bonds and sites were distorted, so a trap elsewhere isn't ruled out.", "The values leave out spin–orbit coupling.", "The remaining notes are on the crystal's structure and ground state.", "r²SCAN+rVV10 puts Cu's and Ag's filled d levels too high, so such a compound's gap is typically 0.6 to 1.1 eV too narrow, and can close.", "With spin–orbit coupling a gap in r²SCAN+rVV10 is usually too narrow, so it needn't be nearer the real one than the gap without."], "structure": {"cell": {"a": 6.231, "c": 12.021}, "sites": [["Ag", "2a", 0, 0, 0], ["Cu", "2b", 0, 0, 0.5], ["Cd", "2c", 0, 0.5, 0.25], ["Si", "2d", 0, 0.5, 0.75], ["Te", "8g", 0.2151, 0.2581, 0.6214]], "relaxed_in": "r²SCAN+rVV10", "starting_structure": "a calculated one from the Open Quantum Materials Database"}, "values": {"trapping_energy_eV": 0.0}, "ground_state": {"method": "r²SCAN+rVV10", "program": "our DFT code", "energy_above_hull_meV_per_atom": 12, "magnetic_order": "none"}, "notes_on_the_results": {"notes": ["The supercell has 48 atoms, and its images lie 11.5 Å apart. In that cell, at one mean-value k-point, away from Γ, VASP relaxed four starting distortions with PBEsol, in which none bound the hole, and then the likeliest of them with r²SCAN+rVV10. In r²SCAN+rVV10, at that k-point, the undistorted cell's highest filled orbital is 52% on Te, 32% on Cu and 13% on Ag, counting only what lies within spheres about the atoms.", "No self-trapped hole was found. From the likeliest starting structure it spread too far to count as localised in both functionals, even when the forces that it exerts on the atoms were artificially increased. So the trapping energy is given as 0. A large polaron, wider than the cell, isn't ruled out."]}, "run_times": {"this_property": ["Our DFT code, r²SCAN single point, 2 runs (8 atoms): 13 s (36 k-points) and 16 s (200 k-points) on 4 vCPUs.", "Our DFT code, r²SCAN single point with band energies, 2 runs (8 atoms, 5×5×5 k-mesh): 21 s (bands at 3 k-points) and 62 s (bands at 87 k-points) on 4 vCPUs (Intel Xeon).", "Our DFT code, r²SCAN DFPT Γ-point phonons, permittivity and Born charges with their ground state (8 atoms, 200 k-points, further k-points of its own for the field's response): 1.9 min on 16 vCPUs (AMD EPYC)."]}}